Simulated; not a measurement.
{"formula": "Na3FeSe3", "space_group": "P2_1/c", "property": "relaxed structure and formation energy", "method": {"name": "r²SCAN", "program": "dft", "known_error": "On compounds other than oxides and halides in our tests, it missed measured formation enthalpies by 0.06 eV per atom and volumes by 1.6% on average. Its competing phases and elements may have used any of our builds. Put on one zero, their energies agreed within 0.13 meV per atom in nine of ten, but about one magnetic run in fifty ended in another state."}, "notes": ["A learned potential took the relaxation's first steps, and DFT finished it. No distortion of lower symmetry was looked for, except any that an order of spins or orbitals brings, so the crystal may be unstable against one.", "The hull is built from a list of measured and predicted phases of these elements, in the same method. Most of those were relaxed by a learned potential and then loosely by DFT, which in a few left the potential's cell as it was.", "In our tests the cohesive energies of 22 transition metals missed by 0.4 eV per atom on average, and a compound carries its elements' errors in proportion.", "A label such as Na1 counts that element's sites, in the structure's order.", "The formation energy is relative to bcc Na, ferromagnetic bcc Fe and trigonal Se.", "r²SCAN can choose the wrong magnetic order, or give one to a crystal that really has none."], "caution": "Some of these results are doubtful; see the notes after them.", "values": {"formation_energy_eV_per_atom": -1.036, "energy_above_hull_meV_per_atom": 0, "cohesive_energy_eV_per_atom": 3.25, "band_gap_eV": 1.38, "gap_is_direct": false, "least_direct_gap_eV": 1.45, "density_g_per_cm3": 3.48, "volume_Å3_per_atom": 24.67, "magnetic_order": "antiferromagnetic", "kind_of_order_is_decided_in_this_method": true, "net_moment_μB_per_formula_unit": 0.0, "dimensions_of_bonding": 3, "is_polar": false, "nearest_neighbours_Å": {"Fe–Se": 2.37, "Na–Se": 2.88}, "neighbours": {"Na1": "6 Se at 2.91 to 3.36 Å and 1 Fe at 3.09 Å [NaSe₆ octahedron, uneven bonds, angles 73 to 102°]", "Na2": "6 Se at 2.97 to 3.52 Å [NaSe₆ octahedron, uneven bonds, angles 74 to 98°]", "Na3": "6 Se (4 at 2.88 to 3.00 and 2 at 3.43 to 3.44 Å) and 2 Fe at 3.24 and 3.25 Å [NaSe₆ octahedron, uneven bonds, angles 66 to 111°]", "Fe": "4 Se (3 at 2.37 and 1 at 2.41 Å) [FeSe₄ tetrahedron, angles 103 to 113°]", "Se1": "2 Fe at 2.37 and 2.41 Å (77° apart) and 6 Na (1 at 2.98 and 5 at 3.35 to 3.52 Å)", "Se2 and Se3": "1 Fe at 2.37 Å and 6 Na at 2.88 to 3.24 Å"}, "shortest_distances_of_other_pairs_Å": {"Fe–Fe": 2.99, "Na–Na": 3.59}, "lowest_mixture_of_other_formulas": [{"formula": "Na3Fe2Se4", "space_group": "Pnma", "share_of_atoms": 0.643, "formation_energy_eV_per_atom": -0.929, "structure_is_from": "the Materials Project"}, {"formula": "Na2Se", "space_group": "Fm-3m", "share_of_atoms": 0.214, "formation_energy_eV_per_atom": -1.266, "structure_is_from": "the Materials Project"}, {"formula": "Na2Se2", "space_group": "P6_3/mmc", "share_of_atoms": 0.143, "formation_energy_eV_per_atom": -0.997, "structure_is_from": "the Materials Project"}], "energy_above_that_mixture_meV_per_atom": -26}, "measured": ["Measured at an unlisted temperature: a = 7.452 Å, b = 7.176 Å, c = 14.998 Å and β = 119.29° (Zeitschrift für Naturforschung B 36, 646, 1981; COD 7222880). The relaxed volume is 1.2% smaller. In the measured cell, the relaxed fractional coordinates put every atom within 0.06 Å of its measured place.", "Measured: volume 24.98 Å³/atom (diffraction)."], "structure": {"cell": {"a": 7.423, "b": 7.15, "c": 14.949, "beta": 119.47}, "sites": [["Na", "4e", 0.005, 0.0116, 0.2777], ["Na", "4e", 0.3803, 0.0114, 0.5952], ["Na", "4e", 0.4457, 0.5106, 0.6114], ["Fe", "4e", 0.0002, 0.6312, 0.4224], ["Se", "4e", 0.0099, 0.206, 0.9254], ["Se", "4e", 0.3009, 0.2299, 0.228], ["Se", "4e", 0.301, 0.7494, 0.4256]], "relaxed_in": "r²SCAN", "before_relaxation": {"source": "a measured one from the Crystallography Open Database", "space_group": "P2_1/c", "cell": {"a": 7.452, "b": 7.176, "c": 14.998, "beta": 119.29}, "sites": [["Na", "4e", 0.0081, 0.012, 0.2801], ["Na", "4e", 0.3832, 0.012, 0.5962], ["Na", "4e", 0.4544, 0.511, 0.6134], ["Fe", "4e", 0.0009, 0.6313, 0.4235], ["Se", "4e", 0.0103, 0.2048, 0.9249], ["Se", "4e", 0.2991, 0.2292, 0.226], ["Se", "4e", 0.3004, 0.7496, 0.4264]]}}, "notes_on_the_results": {"notes": ["Through its 6 Se, Na1 shares faces with 2 Na and 1 Fe, edges with 6 Na and 1 Fe, and corners with 12 Na (Na–Se–Na 112 to 152°) and 3 Fe. Through its 6 Se, Na2 shares faces with 2 Na, edges with 6 Na and 2 Fe, and corners with 12 Na (Na–Se–Na 115 to 152°) and 4 Fe. Through its 6 Se, Na3 shares faces with 2 Na and 2 Fe, edges with 6 Na, and corners with 12 Na (Na–Se–Na 112 to 151°) and 2 Fe. Through its 4 Se, Fe shares faces with 3 Na, edges with 3 Na and 1 Fe, and corners with 9 Na.", "Another structure of this formula, one built by analogy with a form of Cs₃FeSe₃, in space group Cmce, lies 10 meV per atom above the crystal.", "The relaxed crystal is itself among the listed phases, one from the Materials Project, and the Materials Project or the COD lists a sample in its space group.", "The band gap is indirect, from the zone-boundary point k = (0, 0, 0.5) to a point near k = (0.24, 0.44, 0.24). The least direct gap lies at a point near k = (0, 0.24, 0.5). Here k is in the reciprocal axes of the conventional cell.", "Without a U, the gap in r²SCAN of a compound with moments on an open d shell can be several times too narrow."]}, "run_times": {"relaxation_and_ground_state": ["The learned potential PET-OMat, first guess at the structure, which DFT may not use (28 atoms): 7 s on 4 vCPUs (AMD EPYC).", "r²SCAN single point, 21 runs: from 13 s (28 atoms, 36 k-points, light settings) to 57 s (28 atoms, 60 k-points, spin-polarised) on 16 vCPUs (AMD EPYC), summing to 11 min.", "r²SCAN relaxation, 2 runs (28 atoms, spin-polarised): 44 s (18 k-points, 5 steps) and 53 s (36 k-points, 6 steps) on 16 vCPUs (AMD EPYC).", "r²SCAN single point with band energies, 3 runs (28 atoms, 60 k-points, spin-polarised): from 81 s (bands at 23 k-points) to 1.7 min (bands at 43 k-points) on 16 vCPUs (AMD EPYC), summing to 4.5 min.", "Together these used 4.5 vCPU-hours."]}}